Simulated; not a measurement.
{"formula": "Li3Rh2IrO6", "space_group": "C2/m", "property": "band gap", "method": {"name": "HSE06, without phonons or spin–orbit coupling, but for the values that name the coupling", "program": "dft", "known_error": "In our tests on 13 compounds of Ru, Rh or Os without moments, to which it gave under 2.3 eV, HSE06's gap was always wider than the measured one, by 0.35 eV on average."}, "notes": ["If this gap lies between the filled and the empty d levels of Ir and Rh, excitations within that shell can absorb light far below it.", "HSE06's band edges were sought on its k-mesh, at points where the ground state's bands lie at or near their edges, and where its own levels pointed to a narrower gap. So a place that symmetry doesn't fix is usually taken from those bands, and is only rough.", "The change that spin–orbit coupling makes to the gap is from HSE06 made self-consistent with it.", "Coordinates of k are in the reciprocal axes of the conventional cell."], "structure": {"cell": {"a": 5.327, "b": 9.226, "c": 4.982, "beta": 110.89}, "sites": [["Li", "2a", 0, 0, 0], ["Li", "4g", 0, 0.3333, 0], ["Rh", "4h", 0, 0.1667, 0.5], ["Ir", "2d", 0, 0.5, 0.5], ["O", "4i", 0.2415, 0, 0.7278], ["O", "8j", 0.2432, 0.3328, 0.7278]], "relaxed_in": "r²SCAN", "starting_structure": "a calculated one from the Alexandria database"}, "values": {"band_gap_eV": 2.96, "gap_type": "indirect", "valence_top_at": "near k = (0.23, 0.82, 0.1)", "conduction_bottom_at": "near k = (0.21, 1, 0.3)", "least_direct_gap_eV": 3.0, "least_direct_gap_at": "near k = (0.24, 1, 0.26)", "band_gap_with_spin_orbit_eV": 2.74, "least_direct_gap_with_spin_orbit_eV": 2.78}, "ground_state": {"method": "r²SCAN", "program": "dft", "energy_above_hull_meV_per_atom": 53, "band_gap_eV": 1.6, "band_gap_with_spin_orbit_eV": 1.43, "magnetic_order": "none"}, "notes_on_the_results": {"notes": ["At their nearest, the two edges' k-points lie 0.29 Å⁻¹ apart."]}, "run_times": {"this_property": ["HSE06 single point with band energies, 2 runs (12 atoms): 10 s (36 k-points, bands at 4 k-points) and 19 s (100 k-points, bands at 10 k-points) on 16 vCPUs (Intel Xeon).", "HSE06+SOC single point with band energies (12 atoms, 36 k-points, bands at 4 k-points): 44 s on 16 vCPUs (Intel Xeon).", "Together these used 19 vCPU-minutes."]}}